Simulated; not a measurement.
{"property": "core-level binding energies and their shifts (XPS)", "surface": "Ru(0001), with a quarter layer of O in hcp hollows (2×2)", "species": "TiCl4 (titanium tetrachloride), adsorbed whole. Its Ti is bonded to 1 O and 1 Ru of the surface; 2 of its Cl are each bonded to 1 Ru of the surface; 1 of its Cl is bonded to 3 Ru of the surface. Within the slab 2 Ru–O bonds opened.", "structure_from": "r²SCAN+rVV10 in our DFT code relaxed it, after a search with a learned potential. It's the lowest structure found in which the adsorbate stays whole, but the search also met a lower product of a reaction. In that functional it lies at -2.87 eV from the clean slab and the free adsorbate.", "series": ["Core levels after adsorption of compounds of Ti on Ru(0001), with a quarter layer of O in hcp hollows (2×2), changing the ligands", "Core levels after adsorption of the compounds MCl4 on Ru(0001), with a quarter layer of O in hcp hollows (2×2), changing the central atom M", "Core levels after adsorption of TiCl4 on metals with adsorbed O, changing the metal, with its usual cover of O", "Core levels after adsorption of TiCl4 on the metals, nitrides and oxides that meet in selective deposition, changing the surface", "Core levels after adsorption of TiCl4 on Ru(0001), changing how the surface is ended"], "slab": "The slab was cut from the bulk crystal, with 4 atomic layers. The lowest 2 are held at the bulk's places. Here its cell has 64 Ru, 4 O, Ti and 4 Cl in all, on 1.01 nm², which makes 0.99 of the added species per nm².", "definition": "A binding energy is the energy that takes one electron out of that atom's core shell, with the other electrons relaxed and the nuclei held, as in the main line of an X-ray photoelectron spectrum (XPS). It counts from the Fermi level. For a shift from a gas, the clean face's work function is added. A shift is this line less the other, so that a positive one is a higher binding energy. Its initial-state part is the change in the depth of the shell's Kohn–Sham level without a hole, and its final-state part is the rest, which is negative where the hole is better screened. Satellites, multiplets and vibrations are left out.", "method": "Plane-wave PAW DFT in VASP 6.6.1, in r²SCAN, RPBE and PBEsol, all on that one structure, with a cutoff of 450 eV, real-space projectors, Gaussian smearing of 0.15 eV, a shifted 3×3 mesh, and the Coulomb kernel cut off across the vacuum. The PAW files are Ru, O, Ti_sv and Cl_GW. Each energy is the difference of two self-consistent total energies, with and without the hole (ΔSCF). The hole is spherical and has no spin, and the rest of the core is frozen. The runs have no spin. The electron goes to the Fermi level. Our own classical correction, for a charge and its mirror image with the calculated dipole, takes out the repulsion of the hole's periodic images. Charges are Bader's, from critic2, and count the hole's own. They're only a rough guide to a shift, since a hole makes its atom's basin swell, and the border between two atoms of one element moves easily. So a species' gain of Bader electrons overstates what the hole draws from the slab, most of all where its atom is bonded to the surface. A bond here is a distance within about 0.4 Å of the sum of two covalent radii.", "scale": "The calculation gives only differences, so each functional is made to match one measured line of each element, which no shift depends on: Ti 2p3/2 at 453.8 eV from the Fermi level in titanium (as given by the X-Ray Data Booklet); Cl 2p3/2 at 207.39 eV in HCl gas (as given by Beach, 1985); Ru 3d5/2 at 280 eV from the Fermi level in ruthenium (as given by the X-Ray Data Booklet); O 1s at 539.9 eV in H2O gas (as given by Ozaki et al., 2016).", "known_errors": "Our lab check was on faces of metals, clean and with atoms or small molecules. r²SCAN missed 19 measured shifts of the substrate's own top atoms by 0.07 eV on average, or 20% of their mean size (RPBE by 0.06 eV and PBEsol by 0.06 eV), and by 0.1 at most, and had the right sign in 15 of the 15 of 0.2 eV or more. It missed 34 binding energies by 0.20 eV on average, or 0.05% (RPBE by 0.26 eV and PBEsol by 0.27 eV), and by 0.7 at most. In a change of those from one species or surface to another it missed by 0.29 eV, or 23% of the changes' mean size. That met our own marks. It had no case like this one, with such a species on this sort of substrate, so these values' errors may be larger. A transition metal's own line in a compound is less sure: r²SCAN missed 6 measured shifts of Ti, Cr, Fe and Co between gases by 0.45 eV on average, or 18% (HSE06 by 0.30 eV). The scale of Ti is set in a metallic crystal, and carries over to other materials less well. On such scales r²SCAN's binding energies of gases were off from measurements by -0.1 to +0.1 eV for Sn, -1.2 to -0.3 eV for Ti, -1.1 to -0.3 eV for Cr, +0.3 to +0.4 eV for Fe and +0.2 to +0.9 eV for Co (at most 0.3%), and no other element was tested. A distance between such a line and another element's has that error too, and shifts between like compounds should be surer. On the molecules by which we chose the PAW files, r²SCAN's shifts differed on average from those of all-electron PySCF, whose whole core relaxes, by 0.09 eV for Ti (3%; 3 molecules; 0.10 eV in the final-state part alone), 0.09 eV for Cl (3%; 7 molecules; 0.03 eV in the final-state part alone), 0.34 eV for Ru (5%; 3 molecules; 0.07 eV in the final-state part alone) and 0.03 eV for O (2%; 8 molecules; 0.05 eV in the final-state part alone). In tests on Al, Cu or Ru, a line moved by 0.02 eV on average and 0.07 at most with the holes twice as far apart, at the same coverage (6 holes, in PBEsol); by 0.01 eV on average and 0.02 at most with a finer k-mesh (6 holes, in PBEsol); by 0.04 eV on average and 0.14 at most with a cutoff of 600 eV and exact projectors (6 holes, in r²SCAN). At the top of a tall species the holes' distance moved one by 0.11 eV. No thicker slab of a metal was tested. No shift of a surface species from a free molecule was checked against measurements, and such a one also has the error of the face's vacuum level. The lines are for this coverage, and include the field of the species in the other cells. In three PBEsol tests outside metals, a quarter of the coverage moved a line by 0.14 to 0.37 eV, or 14 to 27% of the species' change to the vacuum level. A line also depends on its structure: bonds 0.02 Å shorter moved one molecule's Hf 4f by 0.22 eV.", "doubts_on_the_structure": ["It counts as whole, but has 1 Ti–Cl bond stretched by over 18%, and so has gone part of the way to a reaction."], "substrate": {"about": "Its own lines are of a hole in a supercell of 96 atoms of the bulk crystal, at the slab's calculated lattice. The scales' crystals have lattices of their own, so even a pure metal's line can differ a little from the one that sets its scale.", "binding_energy_eV": {"Ru 3d5/2": {"r²SCAN": 279.99, "RPBE": 280.0, "PBEsol": 279.99}}, "clean_face's_work_function_eV": {"r²SCAN": 5.21, "RPBE": 5.02, "PBEsol": 5.3}, "work_function_with_the_species_in_r²SCAN_eV": 5.8}, "lines": [{"line": "Ti 2p3/2", "atom": "Ti1", "which_is": "Ti in TiCl4, bonded to 4 Cl, and to O and Ru of the surface", "atoms_like_it_with_itself": 1, "bond_lengths_ang": {"Cl": [2.22, 2.43, 2.45, 2.71], "surface O": [1.71], "surface Ru": [3.0]}, "height_over_the_clean_face's_outermost_heavy_atom_ang": 1.4, "doubt": "So cases with and without spin compare poorly.", "binding_energy_eV": {"RPBE": 455.34, "PBEsol": 455.28}, "shifts": [{"from": "free TiCl4's Ti bonded to 4 Cl", "eV": {"RPBE": -4.24, "PBEsol": -3.97}, "initial-state_part_in_r²SCAN_eV": -1.07, "final-state_part_in_r²SCAN_eV": -3.2}], "in_r²SCAN": {"bader_charge_without_and_with_the_hole_e": [1.96, 1.62], "species'_gain_of_bader_electrons_with_the_hole": 1.18, "correction_for_the_hole's_images_already_included_eV": 0.0}}, {"line": "Cl 2p3/2", "atom": "Cl2", "which_is": "Cl in TiCl4, bonded to Ti, and to 3 Ru of the surface", "atoms_like_it_with_itself": 1, "bond_lengths_ang": {"Ti": [2.71], "surface Ru": [2.45, 2.58, 2.7]}, "height_over_the_clean_face's_outermost_heavy_atom_ang": 0.9, "binding_energy_eV": {"r²SCAN": 198.86, "RPBE": 198.9, "PBEsol": 198.96}, "shifts": [{"from": "free TiCl4's Cl bonded to Ti", "eV": {"r²SCAN": -1.95, "RPBE": -1.99, "PBEsol": -1.76}, "initial-state_part_in_r²SCAN_eV": 0.83, "final-state_part_in_r²SCAN_eV": -2.78}], "in_r²SCAN": {"bader_charge_without_and_with_the_hole_e": [-0.51, -0.04], "species'_gain_of_bader_electrons_with_the_hole": 0.64, "correction_for_the_hole's_images_already_included_eV": 0.0}}, {"line": "Cl 2p3/2", "atom": "Cl3", "which_is": "Cl in TiCl4, bonded to Ti, and to Ru of the surface", "atoms_like_it_with_itself": 2, "bond_lengths_ang": {"Ti": [2.43], "surface Ru": [2.42]}, "height_over_the_clean_face's_outermost_heavy_atom_ang": 1.2, "binding_energy_eV": {"r²SCAN": 198.22, "RPBE": 198.27, "PBEsol": 198.31}, "shifts": [{"from": "free TiCl4's Cl bonded to Ti", "eV": {"r²SCAN": -2.6, "RPBE": -2.62, "PBEsol": -2.42}, "initial-state_part_in_r²SCAN_eV": -0.14, "final-state_part_in_r²SCAN_eV": -2.46}], "in_r²SCAN": {"bader_charge_without_and_with_the_hole_e": [-0.54, -0.01], "species'_gain_of_bader_electrons_with_the_hole": 0.59, "range_of_the_like_atoms'_initial-state_shifts_from_this_one_eV": [0.0, 0.12], "correction_for_the_hole's_images_already_included_eV": -0.01}}, {"line": "Cl 2p3/2", "atom": "Cl4", "which_is": "Cl in TiCl4, bonded to Ti", "atoms_like_it_with_itself": 1, "bond_lengths_ang": {"Ti": [2.22]}, "height_over_the_clean_face's_outermost_heavy_atom_ang": 3.6, "binding_energy_eV": {"r²SCAN": 197.79, "RPBE": 197.85, "PBEsol": 197.86}, "shifts": [{"from": "free TiCl4's Cl bonded to Ti", "eV": {"r²SCAN": -3.03, "RPBE": -3.04, "PBEsol": -2.87}, "initial-state_part_in_r²SCAN_eV": -1.08, "final-state_part_in_r²SCAN_eV": -1.95}], "in_r²SCAN": {"bader_charge_without_and_with_the_hole_e": [-0.54, 0.04], "species'_gain_of_bader_electrons_with_the_hole": 0.73, "correction_for_the_hole's_images_already_included_eV": -0.17}}, {"line": "Ru 3d5/2", "atom": "Ru5", "which_is": "surface Ru bonded to 9 Ru, and to Cl and Ti of the species", "atoms_like_it_with_itself": 1, "bond_lengths_ang": {"Ru": "2.57 to 2.83", "species Cl": [2.45], "species Ti": [3.0]}, "height_over_the_clean_face's_outermost_heavy_atom_ang": -1.2, "binding_energy_eV": {"r²SCAN": 279.79, "RPBE": 279.8, "PBEsol": 279.81}, "shifts": [{"from": "the substrate's own line", "eV": {"r²SCAN": -0.21, "RPBE": -0.19, "PBEsol": -0.18}, "initial-state_part_in_r²SCAN_eV": -0.2, "final-state_part_in_r²SCAN_eV": -0.01}], "in_r²SCAN": {"bader_charge_without_and_with_the_hole_e": [-0.01, -0.28], "correction_for_the_hole's_images_already_included_eV": 0.0}}, {"line": "O 1s", "atom": "O6", "which_is": "surface O bonded to Ru, and to Ti of the species", "atoms_like_it_with_itself": 1, "bond_lengths_ang": {"Ru": [2.04], "species Ti": [1.71]}, "height_over_the_clean_face's_outermost_heavy_atom_ang": 0.8, "binding_energy_eV": {"r²SCAN": 529.7, "RPBE": 529.74, "PBEsol": 529.91}, "in_r²SCAN": {"bader_charge_without_and_with_the_hole_e": [-0.92, -0.65], "correction_for_the_hole's_images_already_included_eV": -0.01}}, {"line": "Ru 3d5/2", "atom": "Ru7", "which_is": "surface Ru bonded to O and 9 Ru, and to Cl of the species", "atoms_like_it_with_itself": 1, "bond_lengths_ang": {"O": [2.02], "Ru": "2.55 to 2.87", "species Cl": [2.7]}, "height_over_the_clean_face's_outermost_heavy_atom_ang": -1.1, "binding_energy_eV": {"r²SCAN": 280.05, "RPBE": 280.04, "PBEsol": 280.05}, "shifts": [{"from": "the substrate's own line", "eV": {"r²SCAN": 0.05, "RPBE": 0.04, "PBEsol": 0.06}, "initial-state_part_in_r²SCAN_eV": 0.13, "final-state_part_in_r²SCAN_eV": -0.08}], "in_r²SCAN": {"bader_charge_without_and_with_the_hole_e": [0.3, -0.02], "correction_for_the_hole's_images_already_included_eV": 0.0}}, {"line": "Ru 3d5/2", "atom": "Ru8", "which_is": "surface Ru bonded to 9 Ru, and to Cl of the species", "atoms_like_it_with_itself": 3, "bond_lengths_ang": {"Ru": "2.57 to 2.74", "species Cl": [2.42]}, "height_over_the_clean_face's_outermost_heavy_atom_ang": -1.2, "binding_energy_eV": {"r²SCAN": 279.73, "RPBE": 279.75, "PBEsol": 279.78}, "shifts": [{"from": "the substrate's own line", "eV": {"r²SCAN": -0.27, "RPBE": -0.24, "PBEsol": -0.22}, "initial-state_part_in_r²SCAN_eV": -0.23, "final-state_part_in_r²SCAN_eV": -0.04}], "in_r²SCAN": {"bader_charge_without_and_with_the_hole_e": [0.13, -0.17], "range_of_the_like_atoms'_initial-state_shifts_from_this_one_eV": [-0.13, 0.17], "correction_for_the_hole's_images_already_included_eV": 0.0}}], "agreement_of_the_functionals": {"shifts_whose_sign_they_agree_on": 6, "shifts_whose_sign_they_disagree_on": 0, "other_shifts_within_0.1_eV_of_zero_in_one_or_more": 1, "their_mean_span": "0.14 eV, or 8% of the shifts' mean size"}, "clean_face's_top_atoms'_binding_energies_in_r²SCAN_eV": ["O bonded to 3 Ru, 0.0 Å deep: 530.12", "Ru bonded to O and 9 Ru, 1.1 Å deep: 280.10", "Ru bonded to 9 Ru, 1.2 Å deep: 279.49", "Ru bonded to 12 Ru, 3.2 Å deep: 280.20"], "structure": {"about": "In Å, with z along the outward normal. The atoms with lines are numbered, and the rest of the species and the slab's nearest atoms follow.", "cell_ang": [[10.788, 0.0, 0.0], [-5.394, 9.343, 0.0], [0.0, 0.0, 22.0]], "atoms": ["Ti1 0.00 0.00 0.00", "Cl2 -1.83 1.94 -0.48", "Cl3 1.85 1.57 -0.15", "Cl4 -0.04 0.05 2.22", "Ru5 -0.60 1.46 -2.55", "O6 0.93 -1.32 -0.56", "Ru7 -1.85 3.72 -2.50", "Ru8 2.08 1.40 -2.55", "Cl -2.07 -1.29 -0.16", "O -3.32 4.56 -1.40", "Ru 0.82 -0.98 -2.56", "Ru -1.97 -0.96 -2.54", "Ru 0.71 3.73 -2.54", "Ru -1.92 2.20 -4.63", "Ru 0.76 2.19 -4.61", "Ru -0.58 4.50 -4.60", "Ru -3.25 1.41 -2.57", "Ru 2.13 -0.16 -4.61", "Ru 3.48 2.19 -4.58", "Ru -0.57 -0.15 -4.61", "Ru -3.27 4.53 -4.63", "Ru -0.58 6.09 -2.60", "Ru 3.41 -0.98 -2.53", "Ru 3.55 3.70 -2.50", "Ru 4.81 1.50 -2.50", "Ru -3.27 6.16 -2.54", "Ru -4.72 3.70 -2.50", "Ru -0.58 -3.25 -2.60", "O -3.27 -4.81 -1.38", "Ru -3.30 -3.19 -2.54", "O 4.82 -0.15 -1.37", "Ru -4.57 -0.97 -2.52"]}, "run_times": ["the ground state of a slab in VASP, in PBEsol and then RPBE and then r²SCAN (73 atoms): 1,814 s on 16 vCPUs (AMD EPYC).", "a core hole of a slab in VASP, in PBEsol and then RPBE and then r²SCAN, 8 runs (73 atoms): 1,402 to 2,563 s each on 16 vCPUs (AMD EPYC, Intel Xeon)."]}